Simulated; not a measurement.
{"formula": "Rb2KVI6", "space_group": "R-3", "property": "magnetic ground state among collinear orders", "method": {"name": "r²SCAN+U+rVV10 (U = 1 eV on V)", "program": "dft", "known_error": "On oxides and halides with a U in our tests, it told rightly whether a magnet has a net moment or is an antiferromagnet in 158 of 184, missed measured ordered moments by 0.3 μB on average, and gave an order to 10 of 11 that really have none. Its competing phases and elements may have used any of our builds. Put on one zero, their energies agreed within 0.13 meV per atom in nine of ten, but about one magnetic run in fifty ended in another state."}, "notes": ["The moments are spins alone, and a site's is that within a sphere whose radius is about 0.4 of its atom's shortest bond.", "The values with spin–orbit coupling rest on a further run, with no atom moved and the spins started along c. All the others leave it out.", "In our tests on five chlorides and bromides, the gap in r²SCAN with a U was up to 1.5 eV too narrow.", "With spin–orbit coupling a gap in r²SCAN+U+rVV10 is usually too narrow, so it needn't be nearer the real one than the gap without."], "caution": "Some of these results are doubtful; see the notes after them.", "structure": {"cell": {"a": 8.726, "c": 19.224}, "sites": [["Rb", "6c", 0, 0, 0.2556], ["K", "3a", 0, 0, 0], ["V", "3b", 0, 0, 0.5], ["I", "18f", 0.0452, 0.4385, 0.2489]], "relaxed_in": "r²SCAN+U+rVV10 (U = 1 eV on V)", "starting_structure": "a calculated one from the Alexandria database"}, "values": {"magnetic_order": "ferromagnetic", "kind_of_order_is_decided_in_this_method": false, "net_moment_μB_per_formula_unit": 2.0, "magnetisation_T": 0.055, "site_moments_μB": {"V": 2.0}, "with_spin_orbit": {"sizes_of_spin_moments_μB": {"V": 2.01}, "net_spin_moment_μB_per_formula_unit": 2.01}, "without_it_on_the_same_k_points": {"sizes_of_spin_moments_μB": {"V": 2.0}, "net_spin_moment_μB_per_formula_unit": 2.0}, "list_of_orders": [{"order": "parallel spins", "energy_meV_per_magnetic_atom": 0}, {"order": "spins opposed in 1/3 of the V–V pairs at 8.15 Å", "energy_meV_per_magnetic_atom": 0.5}, {"order": "spins opposed in 2/3 of the V–V pairs at 8.15 Å", "energy_meV_per_magnetic_atom": 0.9}, {"order": "spins opposed in 5/6 of the V–V pairs at 8.15 Å", "energy_meV_per_magnetic_atom": 1.1}, {"order": "spins opposed in all of the V–V pairs at 8.15 Å", "energy_meV_per_magnetic_atom": 1.2}]}, "ground_state": {"method": "r²SCAN+U+rVV10", "program": "dft", "energy_above_hull_meV_per_atom": 42}, "notes_on_the_results": {"notes": ["By their coarse meshes of k-points, the list's energies can be several meV off.", "The magnetic order is undecided, since the lowest states are too close to rank with confidence. One of them has opposed spins and no net moment, and the values are for another. The spins lie 8.2 Å or more apart and hardly couple, so they would be paramagnetic at all but the lowest temperatures.", "This is the lowest state found from six collinear starts. The list's distances and energies, per V, are from rougher runs with fewer k-points, on the structure relaxed from parallel spins. With the full k-points, and relaxed only where that promised a gain, the best other state lies 0.5 meV per V higher. The gap depends on the order: in r²SCAN+U+rVV10 and on the same k-points, another state, with opposed spins and no net moment, has a gap that is 0.05 eV wider. The list leaves out the state without moments, which lies at +1878.", "The electrons with a U may settle in several states, and this is the lowest that a search found in this cell."]}}